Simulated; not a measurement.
{"formula": "MgHgS2", "space_group": "Pmc2_1", "property": "Raman spectrum", "method": {"name": "harmonic modes at Γ, from force constants, Born charges and Raman tensors by perturbation theory in r²SCAN, with Placzek's formula for a powder's areas at 532 nm and 300 K, off resonance", "program": "The DFT code, with our own scripts for the modes, their symmetries and their areas", "known_error": "In our tests on 40 insulators, half of 110 measured Raman lines were met within 1.4%, and nine in ten within 7%; the line of largest area was the one that is measured strongest in 8 of 10 crystals (whose spectra we took from memory), and no efficiency was set against a measured one."}, "notes": ["Strongest means of largest area. Widths aren't calculated, and a narrow line may stand taller.", "Only a few kinds of bond are examined in naming a mode's motion, so it may also stretch others.", "Stability away from Γ wasn't calculated.", "The values leave out spin–orbit coupling.", "The remaining notes are on the crystal's structure and ground state.", "The gap in r²SCAN is typically 20 to 30% too narrow, by our tests."], "caution": "Some of these results are doubtful; see the notes after them.", "structure": {"cell": {"a": 4.113, "b": 7.057, "c": 6.689}, "sites": [["Mg", "2a", 0, 0.1691, 0], ["Hg", "2b", 0.5, 0.3271, 0.4958], ["S", "2a", 0, 0.1538, 0.6341], ["S", "2b", 0.5, 0.3259, 0.1121]], "relaxed_in": "r²SCAN", "starting_structure": "a calculated one from the Alexandria database"}, "values": {"lines_allowed_by_symmetry": 21, "strongest_line_cm-1": 84, "strongest_line_percent_of_area": 29, "strongest_line_efficiency_1e-9_per_cm_per_sr": 400, "total_efficiency_1e-9_per_cm_per_sr": 1400, "lines": [{"frequency_cm-1": 24, "symmetry": "A2", "area_percent_of_strongest": null, "kinetic_energy_and_motion": "Hg 93%"}, {"frequency_cm-1": 33, "symmetry": "A1", "area_percent_of_strongest": null, "kinetic_energy_and_motion": "Hg 86%"}, {"frequency_cm-1": 53, "symmetry": "B2", "area_percent_of_strongest": 12, "kinetic_energy_and_motion": "Hg 88%"}, {"frequency_cm-1": 56, "symmetry": "B1", "area_percent_of_strongest": 77, "kinetic_energy_and_motion": "S 42%, Mg 33%, Hg 25%"}, {"frequency_cm-1": 76, "symmetry": "A2", "area_percent_of_strongest": 50, "kinetic_energy_and_motion": "S 56%, Mg 44%"}, {"frequency_cm-1": 84, "symmetry": "A1", "area_percent_of_strongest": 100, "kinetic_energy_and_motion": "S 44%, Mg 34%, Hg 22%"}, {"frequency_cm-1": 134, "symmetry": "B2", "area_percent_of_strongest": 9, "kinetic_energy_and_motion": "S 48%, Hg 30%, Mg 22%"}, {"frequency_cm-1": 175, "symmetry": "A1", "area_percent_of_strongest": 9, "kinetic_energy_and_motion": "S 59%, Mg 22%, Hg 19%; stretches Hg–S"}, {"frequency_cm-1": 197, "symmetry": "B2", "area_percent_of_strongest": 4, "kinetic_energy_and_motion": "S 63%, Mg 27%; stretches Hg–S"}, {"frequency_cm-1": 210, "symmetry": "A2", "area_percent_of_strongest": "<1", "kinetic_energy_and_motion": "S 93%; stretches Hg–S"}, {"frequency_cm-1": 220, "symmetry": "B1", "area_percent_of_strongest": "<1", "kinetic_energy_and_motion": "S 89%; stretches Hg–S"}, {"frequency_cm-1": 238, "symmetry": "A1", "area_percent_of_strongest": 12, "kinetic_energy_and_motion": "S 87%; stretches Hg–S"}, {"frequency_cm-1": 251, "symmetry": "B2", "area_percent_of_strongest": 6, "kinetic_energy_and_motion": "S 85%; stretches Hg–S"}, {"frequency_cm-1": 274, "symmetry": "A1", "area_percent_of_strongest": 42, "kinetic_energy_and_motion": "S 94%; stretches Hg–S"}, {"frequency_cm-1": 282, "symmetry": "B2", "area_percent_of_strongest": 10, "kinetic_energy_and_motion": "S 90%; stretches Hg–S"}, {"frequency_cm-1": 310, "symmetry": "A1", "area_percent_of_strongest": 8, "kinetic_energy_and_motion": "Mg 69%, S 31%; stretches Mg–S"}, {"frequency_cm-1": 331, "symmetry": "B2", "area_percent_of_strongest": 3, "kinetic_energy_and_motion": "Mg 59%, S 41%; stretches Mg–S"}, {"frequency_cm-1": 336, "symmetry": "B2", "area_percent_of_strongest": "<1", "kinetic_energy_and_motion": "Mg 57%, S 42%; stretches Mg–S"}, {"frequency_cm-1": 344, "symmetry": "A2", "area_percent_of_strongest": "<1", "kinetic_energy_and_motion": "Mg 56%, S 44%; stretches Mg–S"}, {"frequency_cm-1": 347, "symmetry": "B1", "area_percent_of_strongest": "<1", "kinetic_energy_and_motion": "Mg 53%, S 47%; stretches Mg–S"}, {"frequency_cm-1": 347, "symmetry": "A1", "area_percent_of_strongest": 3, "kinetic_energy_and_motion": "S 52%, Mg 48%; stretches Mg–S"}], "optical_modes_by_where_symmetry_allows_them": {"Raman": "4A2", "Raman and infrared": "7A1 + 3B1 + 7B2"}, "mean_electronic_permittivity": 5.49}, "ground_state": {"method": "r²SCAN", "program": "dft", "energy_above_hull_meV_per_atom": 35, "magnetic_order": "none"}, "notes_on_the_results": {"notes": ["Its lines under 50 cm⁻¹ aren't counted among the strongest, in the shares or in the efficiencies. They lie close to the laser's own line, and their areas go nearly as the inverse square of an unsure frequency. As calculated, and in percent of the strongest line above 50 cm⁻¹, those areas are 216 at 24 and 62 at 33 cm⁻¹.", "The line at 56 cm⁻¹ is 77% as strong as the strongest, so the calculation's error could make them change places.", "In the vibration at 84 cm⁻¹, with the largest move of an atom taken as 0.1 Å, the first-order changes of length include −0.03 to +0.06 Å for Hg–S (2.57 Å long).", "For the three strongest lines above 50 cm⁻¹, the sites with at least 15% of the kinetic energy are: S1 (40%), Mg (34%) and Hg (22%) in the A1 line at 84 cm⁻¹; S2 (41%), Mg (33%) and Hg (25%) in the B1 line at 56 cm⁻¹; S2 (56%) and Mg (44%) in the A2 line at 76 cm⁻¹. An element's sites are numbered in the structure's order.", "With a least direct gap of only 1.63 eV in r²SCAN, the Raman strengths are rough, and in our test a gap of 1.2 eV gave ZnO the wrong strongest line. They grow fast as a gap narrows, so any error in the gap shows in them, and a laser of 2.33 eV that is near the real gap, or above it, gives other strengths, by resonance.", "Polar modes are given at their transverse frequencies, with only the Raman area that is scattered within about 15 cm⁻¹ of those. Their longitudinal and oblique waves scatter at other frequencies, up to 385 cm⁻¹, and are left out of the lines, the total and the shares."]}, "run_times": {"this_property": ["r²SCAN DFPT Γ-point phonons, permittivity and Born charges with their ground state (8 atoms, 90 k-points, further k-points of its own for the field's response): 52 s on 16 vCPUs (AMD EPYC).", "r²SCAN DFPT Raman tensors and χ⁽²⁾ with their ground state (8 atoms, 96 k-points, 360-point k-mesh for the density and further k-points of its own for the field's response): 3.0 min on 16 vCPUs (AMD EPYC).", "Together these used 62 vCPU-minutes."]}}